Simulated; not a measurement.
{"formula": "YMg4Ga2", "space_group": "P4_2/mnm", "property": "plasma frequency and Fermi velocity", "method": {"name": "r²SCAN", "program": "The DFT code and BoltzTraP2 26.3.1", "known_error": "In our tests on 28 metals, its plasma frequencies missed the measured ones by 13% in the median and were mostly too high, most of all in the magnets Fe and FeSn, at 1.7 and 2.6 times the measured."}, "notes": ["BoltzTraP2 interpolated the bands from 462 irreducible k-points. The sums over the Fermi surface are at 300 K, without spin–orbit coupling. The plasma frequency is Drude's, unscreened. All electrons are taken to have one mean free path λ, which isn't calculated. Correlations that make electrons heavier are left out."], "caution": "The crystal's structure or ground state is in some doubt; see the notes after the results.", "structure": {"cell": {"a": 8.351, "c": 4.316}, "sites": [["Y", "2a", 0, 0, 0], ["Mg", "8i", 0.1622, 0.597, 0], ["Ga", "4f", 0.3018, 0.3018, 0]], "relaxed_in": "r²SCAN", "starting_structure": "a calculated one from the Alexandria database"}, "values": {"plasma_frequency_eV": 4.03, "rms_fermi_velocity_1e5_m_per_s": 5.62, "resistivity_times_mean_free_path_1e-16_ohm_m2": 18.2, "lowest_plasma_frequency_eV": 3.98, "highest_plasma_frequency_eV": 4.12, "resistivity_times_mean_free_path_along_best_axis_1e-16_ohm_m2": 17.3, "resistivity_times_mean_free_path_along_worst_axis_1e-16_ohm_m2": 18.7}, "ground_state": {"method": "r²SCAN", "program": "dft", "energy_above_hull_meV_per_atom": 46, "magnetic_order": "none"}, "notes_on_the_results": {"notes": ["The plasma frequency is 3.98 eV in the ab plane and 4.12 along c, with a root mean square of 4.03. On their own k-mesh, these sums have 0.42 states per eV and atom at the Fermi level.", "The resistivity times λ is 18.7 × 10⁻¹⁶ Ω m² in the ab plane and 17.3 along c, with a harmonic mean of 18.2.", "The remaining notes are on the crystal's structure and ground state.", "Another structure of this formula, one from Alexandria in space group Cmmm, lies 18 meV per atom below the crystal."]}, "run_times": {"this_property": ["r²SCAN single point with band energies, 7 runs (14 atoms, 160 k-points): from 13 s (bands at 36 k-points) to 33 s (bands at 462 k-points) on 16 vCPUs, summing to 2.5 min.", "BoltzTraP2, band interpolation and Boltzmann transport, 4 runs (14 atoms, 11 bands): from 4 s (36 irreducible k-points) to 5 s (462 irreducible k-points) on 4 vCPUs (AMD EPYC), summing to 18 s.", "Together these used 42 vCPU-minutes."]}}